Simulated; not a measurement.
{"formula": "Ca6Sb2AsP", "space_group": "P2_1/c", "property": "point defect", "of": {"defect": "Sb vacancy"}, "method": {"name": "DD-RSH-CAM supercell at one k-point, with the atoms held where r²SCAN+rVV10 left them after a search in PBEsol, and corrected for its size", "program": "Our DFT code for the hybrid's energies, with VASP 6.6.1 for the search and the defect's orbitals, our DFT code for the band gap and the permittivities, and pydefect 0.10.1 for the correction", "known_error": "Seven anion vacancies' levels were 0.2 eV from measured ones on average. Those checks against measurement, and any on this hybrid's levels in the notes, took its energies from VASP, and weren't repeated with our DFT code's, which are used here."}, "notes": ["Charges from +3 to −1 were calculated, in a supercell of 60 atoms whose images lie 10.8 Å apart. There, at one mean-value k-point, away from Γ, VASP relaxed ten defect structures with PBEsol, and then, with r²SCAN+rVV10, the best at each charge that the defect held. A relaxation stops, often at its first step in the second functional, once it is predicted to gain under 4 meV more in the first or 8 meV in the second, and that gain is counted. One that runs out of steps may have up to 50 meV left. The size correction (after Kumagai and Oba) uses a static permittivity of 16 to 28 by axis.", "The remaining notes are on the crystal's structure and ground state.", "The gap in r²SCAN+rVV10 is typically 20 to 30% too narrow, by our tests."], "values": {"host_band_gap_eV": 1.88, "stable_charges": [3, 2, 1, 0], "transition_levels": [{"charges": "+3/+2", "above_valence_band_eV": 0.54, "below_conduction_band_eV": 1.34}, {"charges": "+2/+1", "above_valence_band_eV": 0.91, "below_conduction_band_eV": 0.97}, {"charges": "+1/0", "above_valence_band_eV": 1.72, "below_conduction_band_eV": 0.17}]}, "structure": {"cell": {"a": 7.446, "b": 7.862, "c": 12.933, "beta": 125.13}, "sites": [["Ca", "4e", 0.1357, 0.1926, 0.4413], ["Ca", "4e", 0.251, 0.6976, 0.4402], ["Ca", "4e", 0.3712, 0.0525, 0.2526], ["Sb", "4e", 0.2296, 0.0696, 0.7498], ["As", "2a", 0, 0, 0], ["P", "2d", 0.5, 0, 0.5]], "relaxed_in": "r²SCAN+rVV10", "starting_structure": "a calculated one from the Alexandria database"}, "ground_state": {"method": "r²SCAN+rVV10", "program": "our DFT code", "energy_above_hull_meV_per_atom": 13, "magnetic_order": "none"}, "notes_on_the_results": {"notes": ["VASP then ran DD-RSH-CAM on five of the defect's structures and on the perfect cell, with the atoms held. Those are the states that were stable in r²SCAN or might become so, and the hybrid hasn't tested any other charge. The valence-band top is the perfect cell's highest level, moved by r²SCAN's step from its k-point to the true top, and the gap of 1.9 eV is DD-RSH-CAM's by our DFT code. These values leave out spin–orbit coupling, which narrows the ground state's gap by 0.07 eV. DD-RSH-CAM's share of exact exchange falls from 100% at short range to 13% at long range, which is the inverse of the crystal's electronic permittivity, and is half way between at 0.4 Å. Our DFT code then ran each of VASP's DD-RSH-CAM supercells again, with its own PAW files, starting from VASP's spins, and sought no other spin. The hybrid's energies and forces, the potentials for its size corrections and the perfect cell's levels are all our DFT code's. VASP's runs give only the shapes and heights of the defect's orbitals, which decide whether a state counts, and the atoms' shares of the spin.", "As the Fermi level rises through the gap, the defect's charge goes from +3 to +2, then +1, then 0. (+3/+2) lies 0.54 eV above the valence-band top and 1.34 eV below the conduction-band bottom. (+2/+1) lies 0.91 eV above the valence-band top and 0.97 eV below the conduction-band bottom. (+1/0) lies 1.72 eV above the valence-band top and 0.17 eV below the conduction-band bottom. No negative state was found to be stable in the gap (though the crossing (0/−1) lies only 0.22 eV inside the conduction band).", "At a charge of +3, its 8 nearest Ca (at first 3.14 to 3.77 Å away) move by 0.3 to 0.7 Å outwards. At a charge of +2, with one unpaired electron and 55% of the atoms' spin on four Ca, two As and one P, its 8 nearest Ca (at first 3.14 to 3.77 Å away) move by up to 0.4 Å outwards. At a charge of +1, its 8 nearest Ca (at first 3.14 to 3.77 Å away) move by up to 0.3 Å outwards and 0.1 Å inwards. At a charge of 0, with one unpaired electron and 34% of the atoms' spin on two Ca, its 8 nearest Ca (at first 3.14 to 3.77 Å away) move by up to 0.3 Å outwards and 0.2 Å inwards."]}, "run_times": {"this_property": ["Our DFT code, r²SCAN DFPT permittivity and Born charges with their ground state (20 atoms, 36 k-points, further k-points of its own for the field's response): 88 s on 16 vCPUs (AMD EPYC).", "Our DFT code, RPA@r²SCAN dielectric matrix at one q-point with its ground state (20 atoms, 2 k-points, 2,583 empty bands, 100 eV screening cutoff): 2.4 min on 16 vCPUs (AMD EPYC).", "Our DFT code, DD-RSH-CAM single point (20 atoms, 24 k-points): 9.6 min on 32 vCPUs (Intel Xeon).", "Our DFT code, r²SCAN single point (20 atoms, 18 k-points): 20 s on 4 vCPUs (AMD EPYC).", "Our DFT code, r²SCAN single point (20 atoms, 72 k-points): 15 s on 16 vCPUs (AMD EPYC).", "Our DFT code, r²SCAN single point with band energies (20 atoms, 18 k-points, bands at 53 k-points): 15 s on 16 vCPUs (AMD EPYC).", "Our DFT code, r²SCAN single point with band energies (20 atoms, 18 k-points, bands at 5 k-points): 20 s on 4 vCPUs (AMD EPYC).", "Our DFT code, HSE06 single point (20 atoms, 24 k-points): 3.8 min on 32 vCPUs (AMD EPYC).", "Our DFT code, r²SCAN single point with band energies (20 atoms, 36 k-points, bands at 4 k-points): 11 s on 16 vCPUs (AMD EPYC).", "Our DFT code, r²SCAN DFPT Γ-point phonons, permittivity and Born charges with their ground state (20 atoms, 36 k-points, further k-points of its own for the field's response): 3.1 min on 16 vCPUs (Intel Xeon).", "pydefect, finite-size charge corrections, 16 runs: 2 to 3 s each on 4 vCPUs (AMD EPYC), summing to 42 s.", "pydefect, finite-size charge corrections, 4 runs: 3 s each on 16 vCPUs, summing to 12 s.", "Our DFT code, DD-RSH-CAM single point of a supercell, 6 runs (1 k-point): from 2.2 min (59 atoms) to 6.8 min (60 atoms) on 4 vCPUs (Intel Xeon), summing to 25 min.", "Its runs, timed or not, include those on the perfect crystal, and the semilocal search for the defect's structures."]}}